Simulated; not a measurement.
{"formula": "IrCuGa4", "space_group": "I4_1/amd", "property": "optical response and colour of a metal", "method": {"name": "r²SCAN", "program": "dft", "known_error": "In our tests on 21 metals, its reflectance near 633 nm missed the measured one by 4 percentage points in the median, but by 19 to 28 in copper, TiN and AuAl₂, and in an earlier test by 38 in VN."}, "notes": ["The spectrum is that of independent particles, without local fields or spin–orbit coupling. The free electrons' damping isn't calculated, but taken as 0.1 eV. The transitions between bands are smeared by 0.1 eV, and their lifetimes, which would smooth peaks and dips, are left out.", "A reflectance is a flat surface's at normal incidence, and the colour is that of its mirror reflection in daylight. They and ε are means over polarisations. The film is free-standing and has that mean ε, and the sunlight is AM1.5G. The sphere is far smaller than the wavelength, and a value for a range is a mean over photon energy. The dip is the lowest clear local minimum from 390 to 750 nm, and its place is only rough.", "The lowest plasmon is taken as the first energy at which ε₁ rises through zero with an ε₂ under 2, or under 5 if that zero is sharp. The strongest peak of energy loss can lie far higher. Over 8 eV ε₁ often grazes zero, so the plasmon can be many eV wide, and another zero could have counted. Its energy hasn't been tested against measurement."], "structure": {"origin_choice": 2, "cell": {"a": 5.778, "c": 11.828}, "sites": [["Ir", "4a", 0, 0.75, 0.125], ["Cu", "4b", 0, 0.25, 0.375], ["Ga", "16f", 0.2537, 0, 0]], "relaxed_in": "r²SCAN", "starting_structure": "a calculated one from the Alexandria database"}, "values": {"unscreened_plasma_energy_of_free_electrons_eV": 6.22, "least_unscreened_plasma_energy_over_polarisations_eV": 5.83, "polarisation_of_plasmon_and_onset": "none, as they are those of the mean ε", "lowest_plasmon_eV": 15.03, "interband_onset_eV": null, "reflectance_percent": {"450 nm": 49, "550 nm": 57, "633 nm": 74, "650 nm": 76}, "permittivity_at_633_nm": {"ε1": -13, "ε2": 9.4}, "dip_in_reflectance": {"wavelength_nm": 440, "reflectance_percent": 49}, "interband_ε2": {"0.5 eV": 99, "0.75 eV": 69, "1 eV": 45, "1.25 eV": 29, "1.5 eV": 17, "2 eV": 8.8, "3 eV": 14, "5 eV": 5.2}, "plasmonic_quality_−ε1/ε2_at_633_nm": 1.3, "colour_CIELAB": {"L*": 82, "a*": 8, "b*": 10, "C*": 13}, "sunlight_absorbed_by_an_opaque_piece_percent": 27, "daylight_through_a_10_nm_film_percent": 37, "width_of_hyperbolic_range_eV": 0.0, "absorption_of_a_small_sphere_in_water_um2_per_um3": {"400 to 700 nm": 20, "700 to 1350 nm": 2.4}, "mean_interband_ε2_from_800_to_2500_nm": 48}, "ground_state": {"method": "r²SCAN", "program": "dft", "energy_above_hull_meV_per_atom": 39, "magnetic_order": "none"}, "notes_on_the_results": {"notes": ["The free electrons' plasma energy is 6.22 eV (6.4 across c and 5.8 along c). With the transitions between bands, the lowest plasmon lies at 15.03 eV, where the mean ε₁ rises through zero and ε₂, with the free electrons' part, is 0.71.", "Up to 8 eV, the mean ε₂ of the transitions between bands has local peaks of 14 at 3.0 eV and 6.9 at 5.6 eV. It is already over 1 at 0.3 eV, the lowest energy that is looked at, so no onset is given. A clear window, in which it stays under 1 just above the plasmon, is looked for only where the plasmon lies under 5 eV.", "At 633 nm, depending on the polarisation, it reflects 72% across c and 77% along c, a contrast of 4 points by the unrounded values.", "Between 0.5 and 5 eV, a small sphere of it in water absorbs with its most prominent peak at 4.99 eV, where its cross-section for each volume is 98 μm² per μm³ and ε is −2.4 + 4.8i for the polarisation that absorbs most. The sphere's plasmon needs ε₁ near −3.5 and a small ε₂."]}, "run_times": {"this_property": ["r²SCAN single point with independent-particle optics (12 atoms, 392 k-points, 196-point k-mesh for the optics, 160 bands, k·p interpolation between the k-points): 1.8 min on 4 vCPUs (Intel Xeon)."]}}